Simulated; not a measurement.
{"formula": "PdSn3", "space_group": "Cmce", "property": "pair of antisites", "of": {"defect": "Pd and Sn on each other's sites", "charge": 0}, "method": {"name": "r²SCAN supercell, relaxed in a fixed cell", "program": "dft", "known_error": "It wasn't checked against measurement; in our tests larger cells changed it by up to 0.52 eV, and may change it by more where the two atoms aren't neighbours or leave their sites."}, "notes": ["Two nearby atoms of unlike elements, from among Pd and Sn, were exchanged in a supercell of 64 atoms that repeats every 11.3 Å, and all atoms were relaxed in the fixed cell.", "An element's sites are numbered in the order in which the structure lists them.", "The values leave out spin–orbit coupling.", "The remaining notes are on the crystal's structure and ground state.", "r²SCAN puts grey tin, the reference for Sn, about 0.1 eV per atom too far below white tin, the metal (against the real difference in Mehl et al., arXiv:2010.07168). So a metal's formation energy can be about 0.1 eV too high for each Sn atom, as our fit to measured intermetallics also finds, with a wide scatter. That changes its energy above the hull only where elemental Sn is a competing phase."], "structure": {"cell": {"a": 17.357, "b": 6.486, "c": 6.527}, "sites": [["Pd", "8d", 0.0854, 0, 0], ["Sn", "8f", 0, 0.161, 0.3385], ["Sn", "16g", 0.1681, 0.1694, 0.6719]], "relaxed_in": "r²SCAN", "starting_structure": "a measured one from the Crystallography Open Database"}, "values": {"energy_to_exchange_two_nearby_atoms_eV": 1.64}, "ground_state": {"method": "r²SCAN", "program": "dft", "energy_above_hull_meV_per_atom": 50, "magnetic_order": "none"}, "notes_on_the_results": {"notes": ["The cheapest pair that stays exchanged is Pd–Sn1 (2.85 Å), whose exchange takes 1.64 eV.", "The mean distance to the atoms that were nearest to each site goes from 2.85 to 3.10 Å with Sn on Pd's site (2 Pd and 7 Sn, which end at 2.75 to 3.60 Å) and from 2.88 to 2.87 Å with Pd on Sn1's site (2 Sn and 3 Pd, which end at 2.68 to 3.21 Å). Those atoms are each site's nearest before the swap, and needn't be so afterwards. The distances that shorten by 0.4 Å or more, to under 3.6 Å, are 1 Pd–Sn from 3.30 to 2.83 Å, 2 Pd–Sn from 3.63 to 2.96 Å and 1 Pd–Sn from 3.44 to 2.96 Å. In all, 1 Sn and 1 Pd move by 0.7 to 0.8 Å.", "A learned potential (PET-OMat) gave DFT its first guesses, and found no other low minimum by pushing the atoms around this pair, leaving aside any in which it goes back. Also relaxed: Pd–Sn2 (2.81 Å), 0.04 eV higher. Pd–Sn2 (2.80 Å) doesn't count, since on relaxing one of the two atoms goes back to its own site. But the exchange of Pd–Sn2 (2.80 Å) then leaves another defect, with an atom of Pd 2.8 Å from the nearest Pd site. That takes only about 1.3 eV, on the relaxation's k-points and with no further check, so the crystal may disorder more easily than its swap suggests."]}, "run_times": {"this_property": ["The learned potential PET-OMat, relaxations of a supercell with an antisite pair (64 atoms, 3 defect positions): 56 s on 16 vCPUs (Intel Xeon).", "r²SCAN relaxation in a fixed cell, 4 runs (64 atoms, 12 k-points): from 42 s (4 steps) to 2.5 min (7 steps) on 16 vCPUs (AMD EPYC), summing to 5.9 min.", "r²SCAN single point, 8 runs (64 atoms): from 54 s (12 k-points, spin-polarised) to 5.5 min (100 k-points) on 16 vCPUs, summing to 17 min.", "r²SCAN single point, 2 runs (16 atoms): 20 s (48 k-points) and 71 s (400 k-points) on 4 vCPUs.", "Together these used 6.4 vCPU-hours.", "Its runs, timed or not, include those on the perfect crystal."]}}